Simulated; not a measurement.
{"material": "P-62m Pd₂Ge(10-11) on P6₃/mmc C(0001)", "family": "joints between two conductors", "design": {"substrate": "C P6_3/mmc", "film": "Pd2Ge", "fit": 1}, "method": "One abrupt interface between two stoichiometric slabs in vacuum, at 0 K, with the film strained to the substrate. Indices are on the axes of each space group's standard setting. Each crystal was relaxed beforehand in r²SCAN+rVV10 in VASP. The learned potential PET-MAD ranked its faces and endings, and with D3 chose the arrangement, and but for magnetic metals and some other magnets set the film's thinning and inner displacements and each slab's far face, which DFT holds as they are. r²SCAN+rVV10 in our DFT code (PAW, 480 eV, dipole correction) relaxed up to 6 Å on each side of the interface, and the same atoms of each slab alone, for up to three pairs of endings. The values are those of the pair with the highest work of separation less the cost of its two cuts, which is the potential's less what the bare slabs gain in DFT.", "check_against_measurements": {"summary": "The works were compared with published values for 30 pairs. The 6 pairs of solid elements, whose values rest on estimated surface energies, were 0.27 J/m² off (root mean square), but the 24 of a metal on a carbide, nitride or boride, mostly measured as liquid drops and then raised by 28% (the median by which the solid metals' calculated surface energies exceed their liquids' measured surface tensions), were 1.3 J/m² too high on average, and their differences hardly beat predicting none (1.15 against 1.26 J/m²). The work functions of 41 faces, nearly all of elements, were 0.31 eV off, and 0.11 eV too low on average. Works between other compounds, and the distance, are unchecked. About a fifth of the library was added after this comparison: most of its magnets, ordered alloys and semimetals, every crystal of over 24 atoms, and those with Pr, Nd or a noble gas.", "properties": {"work of separation": {"bar": "missed, with an error in a change of 1.18 J/m², against a bar of 0.45 and 1.44 for predicting no change", "least_change_taken_as_resolved": "1.45 J/m²"}, "contact potential": {"bar": "missed, with an error in a change of 0.41 eV, against a bar of 0.30 and 0.82 for predicting no change", "least_change_taken_as_resolved": "0.45 eV"}}}, "warnings": ["Nothing tests how far the two crystals would react in time, or whether this interface could be grown. Other faces, endings or oxygen contents can give very different values."], "caution": "Some of these results are doubtful; see the notes after them.", "substrate": {"formula": "C", "space_group": "P6_3/mmc", "lattice_lengths_A": [2.456, 2.456, 6.64], "face": "(0001)", "cells_in_the_ending": 1, "outer_planes_before_relaxing": "C₂, C₂ at 3.3 Å", "bare_work_function_eV": 4.31}, "film": {"formula": "Pd2Ge", "space_group": "P-62m", "lattice_lengths_A": [6.668, 6.668, 3.485], "face": "(10-11)", "cells_in_the_ending": 1, "outer_planes_before_relaxing": "Pd, Pd at 0.3 Å, PdGe at 0.9 Å, PdGe at 1.5 Å", "on_the_relaxed_bare_face": "each element's outermost atom lies at a depth of 0.0 Å for Pd and 0.8 Å for Ge", "note": "The lattice lengths are the unstrained crystal's, and the bare levels the strained film's.", "bare_work_function_eV": 4.55}, "fit": "2 cells of Pd₂Ge(10-11) on 17 of C(0001), with [1-210] along [5-4-10], in 88.8 Å² and 208 atoms; the film is strained by +2.0% and −3.2% in the plane and +1.4% along its normal", "values": {"work_of_separation_J_per_m2": 0.59, "shortest_distance_across_A": 2.39, "contact_potential_eV": 0.24}, "standard_errors": {}, "definitions": {"work_of_separation_J_per_m2": "The energy to part the interface into two relaxed slabs, with the film still strained.", "shortest_distance_across_A": "The shortest distance between an atom of the substrate and one of the film.", "contact_potential_eV": "The film's work function less the substrate's, on the bare faces that join."}, "search": ["the learned potential PET-MAD, with D3's dispersion, relaxed 48 placings of 3 pairs of endings, and has a work of separation of 0.56 J/m² for this one", "C ends, before relaxing and in one cell of its face, in C₂, C₂ at 3.3 Å", "Pd₂Ge ends, before relaxing and in one cell of its face, in Pd, Pd at 0.3 Å, PdGe at 0.9 Å, PdGe at 1.5 Å"], "other_endings": ["in the same DFT with Pd₂Ge ending in Pd, PdGe at 0.6 Å, PdGe at 1.2 Å, PdGe at 1.8 Å, which ranks 0.09 J/m² behind: contact potential +0.26 eV and work of separation 0.51 J/m², with a bare work function of 4.57 eV for Pd₂Ge and Pd–C nearest across (its joined cell's furthest atom, of Ge, moved 0.32 Å)", "in the same DFT with Pd₂Ge ending in PdGe, PdGe at 0.7 Å, PdGe at 1.3 Å, Pd at 1.9 Å, which ranks 0.21 J/m² behind: contact potential +0.29 eV and work of separation 0.44 J/m², with a bare work function of 4.59 eV for Pd₂Ge and Pd–C nearest across (its joined cell's furthest atom, of Ge, moved 0.50 Å)"], "bonding": "shortest distance across 2.39 Å (Pd–C, the film's atom first); contacts within 1.17 times their covalent radii and 0.7 Å of both atoms' shortest: Pd–C 4.5 per nm² at 2.39–2.47 Å", "structure": {"cell_A": [[-1.228, 6.381, 0.0], [-13.508, -2.127, 0.0], [0.0, 0.0, 38.4]], "symbols": "C C C C C C C C C C C C C C C C C C C C C C C C C C C C C C C C C C C C C C C C C C C C C C C C C C C C C C C C C C C C C C C C C C C C C C C C C C C C C C C C C C C C C C C C C C C C C C C C C C C C C C C C C C C C C C C C C C C C C C C C C C C C C C C C C C C C C C C C Pd Pd Ge Pd Ge Ge Pd Pd Pd Pd Pd Ge Pd Ge Ge Pd Pd Pd Pd Pd Ge Pd Ge Ge Pd Pd Pd Pd Pd Ge Pd Ge Ge Pd Pd Pd Pd Pd Ge Pd Ge Ge Pd Pd Pd Pd Pd Ge Pd Ge Ge Pd Pd Pd Pd Pd Ge Pd Ge Ge Pd Pd Pd Pd Pd Ge Pd Ge Ge Pd Pd Pd", "substrate_atoms": 136, "positions_from_the_learned_potential_A": [[-12.3, -0.0, 7.15], [-12.3, 1.41, 7.15], [-12.29, -0.0, 10.66], [-11.06, 0.71, 10.66], [-12.24, 0.02, 14.13], [-12.24, 1.44, 14.13], [-12.22, 0.03, 17.6], [-10.99, 0.74, 17.59], [-13.53, 2.12, 7.15], [-13.53, 3.54, 7.15], [-13.51, 2.12, 10.66], [-12.29, 2.83, 10.66], [-13.47, 2.16, 14.13], [-13.47, 3.58, 14.13], [-13.44, 2.17, 17.58], [-12.22, 2.88, 17.56], [-9.84, -0.0, 7.15], [-9.84, 1.41, 7.15], [-9.83, -0.0, 10.66], [-8.6, 0.71, 10.66], [-9.79, 0.02, 14.13], [-9.79, 1.44, 14.13], [-9.76, 0.03, 17.58], [-8.53, 0.74, 17.59], [-11.07, 2.12, 7.15], [-11.07, 3.54, 7.15], [-11.06, 2.12, 10.66], [-9.83, 2.83, 10.66], [-11.02, 2.15, 14.14], [-11.01, 3.57, 14.13], [-10.99, 2.17, 17.57], [-9.76, 2.87, 17.57], [-12.3, 4.25, 7.15], [-11.07, -0.71, 7.15], [-12.29, 4.25, 10.66], [-9.83, -1.42, 10.66], [-12.24, 4.28, 14.13], [-11.02, -0.68, 14.13], [-12.22, 4.29, 17.55], [-9.76, -1.39, 17.56], [-7.39, -0.0, 7.15], [-7.39, 1.41, 7.15], [-7.37, -0.0, 10.66], [-6.15, 0.71, 10.66], [-7.33, 0.03, 14.13], [-7.33, 1.44, 14.13], [-7.3, 0.03, 17.6], [-6.08, 0.74, 17.59], [-8.62, 2.12, 7.15], [-8.62, 3.54, 7.15], [-8.6, 2.12, 10.66], [-7.37, 2.83, 10.66], [-8.56, 2.15, 14.13], [-8.55, 3.57, 14.14], [-8.53, 2.16, 17.59], [-7.31, 2.86, 17.6], [-9.84, 4.25, 7.15], [-8.62, -0.71, 7.15], [-9.83, 4.25, 10.66], [-8.6, 4.96, 10.66], [-9.78, 4.28, 14.13], [-8.56, -0.68, 14.14], [-9.77, 4.28, 17.58], [-8.54, 4.99, 17.61], [-4.93, -0.0, 7.15], [-4.93, 1.41, 7.15], [-4.92, -0.0, 10.66], [-3.69, 0.71, 10.66], [-4.87, 0.03, 14.14], [-4.88, 1.45, 14.14], [-4.85, 0.04, 17.59], [-3.63, 0.75, 17.59], [-6.16, 2.12, 7.15], [-6.16, 3.54, 7.15], [-6.15, 2.12, 10.66], [-4.92, 2.83, 10.66], [-6.1, 2.16, 14.14], [-6.1, 3.57, 14.14], [-6.08, 2.16, 17.59], [-4.86, 2.87, 17.6], [-7.39, 4.25, 7.15], [-6.16, -0.71, 7.15], [-7.37, 4.25, 10.66], [-6.15, 4.96, 10.66], [-7.33, 4.29, 14.14], [-6.11, -0.68, 14.14], [-7.31, 4.28, 17.61], [-6.08, 5.0, 17.61], [-2.48, -0.0, 7.15], [-2.48, 1.41, 7.15], [-2.46, -0.0, 10.66], [-1.23, 0.71, 10.66], [-2.42, 0.02, 14.14], [-2.42, 1.44, 14.14], [-2.4, 0.03, 17.59], [-1.17, 0.74, 17.61], [-3.7, 2.12, 7.15], [-3.7, 3.54, 7.15], [-3.69, 2.12, 10.66], [-2.46, 2.83, 10.66], [-3.64, 2.15, 14.13], [-3.65, 3.57, 14.13], [-3.63, 2.17, 17.59], [-2.4, 2.88, 17.6], [-4.93, 4.25, 7.15], [-4.93, 5.67, 7.15], [-4.92, 4.25, 10.66], [-3.69, 4.96, 10.66], [-4.88, 4.28, 14.14], [-4.87, 5.7, 14.14], [-4.85, 4.29, 17.62], [-3.61, 5.0, 17.6], [-1.25, 6.38, 7.15], [-13.53, -0.71, 7.15], [-1.23, 6.38, 10.66], [-12.29, -1.42, 10.66], [-13.47, -2.1, 14.13], [-13.47, -0.69, 14.13], [-13.45, -2.09, 17.6], [-12.22, -1.39, 17.58], [-1.25, 2.12, 7.15], [-1.25, 3.54, 7.15], [-1.23, 2.12, 10.66], [-13.51, 0.71, 10.66], [-1.19, 2.15, 14.14], [-1.19, 3.57, 14.14], [-1.17, 2.17, 17.62], [-13.45, 0.76, 17.61], [-2.48, 4.25, 7.15], [-2.48, 5.67, 7.15], [-2.46, 4.25, 10.66], [-1.23, 4.96, 10.66], [-2.42, 4.28, 14.13], [-2.42, 5.7, 14.13], [-2.39, 4.29, 17.6], [-1.16, 5.0, 17.59], [-9.48, 4.22, 31.25], [-6.74, 3.43, 30.82], [-6.28, -0.66, 30.81], [-4.94, 5.52, 30.25], [-4.36, 2.98, 30.57], [-8.72, 2.37, 29.84], [-8.52, 0.0, 29.63], [-5.99, 1.23, 29.31], [-10.63, 3.63, 28.81], [-7.89, 4.48, 28.49], [-5.08, 3.72, 28.13], [-4.59, -0.32, 27.81], [-9.28, 1.59, 27.35], [-8.85, -0.9, 27.32], [-6.88, 2.68, 26.86], [-6.74, 0.26, 26.65], [-4.36, 1.73, 26.14], [-8.78, 3.93, 25.85], [-6.0, 4.79, 25.52], [-9.31, -0.13, 25.0], [-10.15, 2.17, 24.83], [-7.38, 1.94, 24.36], [-6.93, -0.6, 24.34], [-5.01, 2.99, 23.83], [-4.88, 0.56, 23.59], [-9.78, 4.14, 23.16], [-6.89, 4.27, 22.81], [-10.3, 0.89, 22.53], [-7.57, 0.23, 22.07], [-8.3, 2.52, 21.74], [-5.64, 2.19, 21.42], [-5.24, -0.24, 21.19], [-9.43, -1.0, 20.99], [-10.51, 2.98, 20.65], [-8.19, 4.55, 20.32], [-5.18, 4.47, 20.02], [-2.11, 2.09, 31.25], [-12.88, -0.82, 30.82], [-13.65, 1.47, 30.81], [-11.08, 1.27, 30.25], [-10.5, -1.27, 30.57], [-1.35, 0.24, 29.84], [-2.38, 4.26, 29.63], [-13.36, 3.36, 29.31], [-3.27, 1.5, 28.81], [-0.52, 2.35, 28.49], [-11.22, -0.53, 28.13], [-11.96, 1.81, 27.81], [-3.14, 5.84, 27.35], [-2.71, 3.35, 27.32], [-13.02, -1.57, 26.86], [-14.11, 2.39, 26.65], [-11.73, 3.86, 26.14], [-1.41, 1.8, 25.85], [-12.14, 0.54, 25.52], [-3.17, 4.12, 25.0], [-2.78, 0.04, 24.83], [-1.25, 6.19, 24.35], [-0.79, 3.66, 24.33], [-11.16, -1.26, 23.83], [-12.25, 2.69, 23.58], [-2.42, 2.02, 23.16], [-13.03, 0.02, 22.81], [-4.15, 5.15, 22.54], [-1.43, 4.48, 22.05], [-0.94, 0.39, 21.75], [-13.01, 4.33, 21.41], [-12.62, 1.89, 21.18], [-3.29, 3.26, 20.98], [-3.14, 0.86, 20.65], [-0.82, 2.4, 20.31], [-11.33, 0.23, 20.01]], "relaxed_positions_A": [[-12.3, -0.0, 7.15], [-12.3, 1.41, 7.15], [-12.29, -0.0, 10.66], [-11.06, 0.71, 10.66], [-12.24, -0.08, 13.99], [-12.24, 1.34, 13.99], [-12.17, -0.02, 17.37], [-10.94, 0.7, 17.36], [-13.53, 2.12, 7.15], [-13.53, 3.54, 7.15], [-13.51, 2.12, 10.66], [-12.29, 2.83, 10.66], [-13.47, 2.05, 13.99], [-13.47, 3.47, 13.99], [-13.4, 2.12, 17.29], [-12.17, 2.83, 17.27], [-9.84, -0.0, 7.15], [-9.84, 1.41, 7.15], [-9.83, -0.0, 10.66], [-8.6, 0.71, 10.66], [-9.79, -0.08, 13.99], [-9.79, 1.34, 14.0], [-9.7, -0.02, 17.32], [-8.48, 0.7, 17.32], [-11.07, 2.12, 7.15], [-11.07, 3.54, 7.15], [-11.06, 2.12, 10.66], [-9.83, 2.83, 10.66], [-11.01, 2.05, 13.99], [-11.01, 3.47, 13.99], [-10.94, 2.12, 17.31], [-9.71, 2.82, 17.31], [-12.3, 4.25, 7.15], [-11.07, -0.71, 7.15], [-12.29, 4.25, 10.66], [-9.83, -1.42, 10.66], [-12.24, 4.18, 13.99], [-11.01, -0.79, 13.99], [-12.17, 4.24, 17.26], [-9.71, -1.43, 17.28], [-7.39, -0.0, 7.15], [-7.39, 1.41, 7.15], [-7.37, -0.0, 10.66], [-6.15, 0.71, 10.66], [-7.33, -0.07, 14.0], [-7.33, 1.34, 14.0], [-7.26, -0.01, 17.34], [-6.03, 0.7, 17.31], [-8.62, 2.12, 7.15], [-8.62, 3.54, 7.15], [-8.6, 2.12, 10.66], [-7.37, 2.83, 10.66], [-8.56, 2.05, 14.0], [-8.56, 3.47, 14.0], [-8.49, 2.11, 17.32], [-7.26, 2.82, 17.34], [-9.84, 4.25, 7.15], [-8.62, -0.71, 7.15], [-9.83, 4.25, 10.66], [-8.6, 4.96, 10.66], [-9.79, 4.18, 14.0], [-8.56, -0.78, 14.0], [-9.72, 4.24, 17.31], [-8.49, 4.95, 17.39], [-4.93, -0.0, 7.15], [-4.93, 1.41, 7.15], [-4.92, -0.0, 10.66], [-3.69, 0.71, 10.66], [-4.87, -0.08, 14.0], [-4.87, 1.34, 14.0], [-4.8, -0.0, 17.31], [-3.57, 0.7, 17.3], [-6.16, 2.12, 7.15], [-6.16, 3.54, 7.15], [-6.15, 2.12, 10.66], [-4.92, 2.83, 10.66], [-6.1, 2.05, 14.0], [-6.1, 3.47, 14.0], [-6.03, 2.11, 17.31], [-4.81, 2.82, 17.31], [-7.39, 4.25, 7.15], [-6.16, -0.71, 7.15], [-7.37, 4.25, 10.66], [-6.15, 4.96, 10.66], [-7.33, 4.18, 14.0], [-6.1, -0.78, 14.0], [-7.26, 4.24, 17.39], [-6.03, 4.96, 17.39], [-2.48, -0.0, 7.15], [-2.48, 1.41, 7.15], [-2.46, -0.0, 10.66], [-1.23, 0.71, 10.66], [-2.42, -0.08, 13.99], [-2.42, 1.34, 13.99], [-2.34, -0.01, 17.31], [-1.12, 0.69, 17.34], [-3.7, 2.12, 7.15], [-3.7, 3.54, 7.15], [-3.69, 2.12, 10.66], [-2.46, 2.83, 10.66], [-3.64, 2.05, 13.99], [-3.64, 3.47, 13.99], [-3.58, 2.12, 17.3], [-2.35, 2.83, 17.32], [-4.93, 4.25, 7.15], [-4.93, 5.67, 7.15], [-4.92, 4.25, 10.66], [-3.69, 4.96, 10.66], [-4.87, 4.18, 14.0], [-4.87, 5.6, 14.0], [-4.8, 4.24, 17.36], [-3.57, 4.96, 17.31], [-1.25, 6.38, 7.15], [-13.53, -0.71, 7.15], [-1.23, 6.38, 10.66], [-12.29, -1.42, 10.66], [-13.47, -2.2, 13.99], [-13.47, -0.78, 13.99], [-13.4, -2.14, 17.3], [-12.17, -1.44, 17.31], [-1.25, 2.12, 7.15], [-1.25, 3.54, 7.15], [-1.23, 2.12, 10.66], [-13.51, 0.71, 10.66], [-1.19, 2.05, 14.0], [-1.19, 3.47, 13.99], [-1.12, 2.12, 17.38], [-13.4, 0.7, 17.36], [-2.48, 4.25, 7.15], [-2.48, 5.67, 7.15], [-2.46, 4.25, 10.66], [-1.23, 4.96, 10.66], [-2.42, 4.18, 13.99], [-2.42, 5.59, 13.99], [-2.35, 4.25, 17.3], [-1.12, 4.95, 17.28], [-9.47, 4.36, 30.98], [-6.74, 3.57, 30.55], [-6.27, -0.52, 30.54], [-4.93, 5.66, 29.99], [-4.36, 3.12, 30.3], [-8.71, 2.51, 29.57], [-8.51, 0.15, 29.36], [-5.99, 1.37, 29.05], [-10.63, 3.77, 28.54], [-7.89, 4.62, 28.22], [-5.07, 3.86, 27.87], [-4.59, -0.18, 27.54], [-9.28, 1.73, 27.09], [-8.84, -0.76, 27.06], [-6.88, 2.82, 26.6], [-6.74, 0.41, 26.39], [-4.35, 1.87, 25.88], [-8.77, 4.07, 25.58], [-6.0, 4.93, 25.25], [-9.32, 0.02, 24.73], [-10.15, 2.32, 24.54], [-7.39, 2.08, 24.08], [-6.92, -0.45, 24.07], [-5.06, 3.12, 23.58], [-4.87, 0.71, 23.29], [-9.81, 4.3, 22.93], [-6.94, 4.42, 22.52], [-10.36, 0.93, 22.27], [-7.62, 0.35, 21.8], [-8.34, 2.63, 21.49], [-5.69, 2.35, 21.14], [-5.36, -0.07, 20.85], [-9.49, -0.84, 20.69], [-10.58, 3.13, 20.57], [-8.25, 4.67, 19.99], [-5.26, 4.61, 19.7], [-2.1, 2.23, 30.98], [-12.88, -0.68, 30.55], [-13.64, 1.61, 30.54], [-11.07, 1.41, 29.99], [-10.5, -1.13, 30.3], [-1.34, 0.38, 29.57], [-2.37, 4.4, 29.36], [-13.36, 3.5, 29.05], [-3.26, 1.65, 28.54], [-0.52, 2.49, 28.22], [-11.21, -0.39, 27.87], [-11.96, 1.95, 27.54], [-3.14, 5.98, 27.09], [-2.7, 3.49, 27.06], [-13.02, -1.43, 26.6], [-14.1, 2.53, 26.39], [-11.72, 4.0, 25.88], [-1.4, 1.95, 25.58], [-12.14, 0.68, 25.25], [-3.18, 4.27, 24.73], [-2.78, 0.19, 24.54], [-1.25, 6.33, 24.08], [-0.78, 3.8, 24.07], [-11.2, -1.13, 23.58], [-12.24, 2.83, 23.28], [-2.45, 2.18, 22.93], [-13.09, 0.17, 22.52], [-4.22, 5.19, 22.27], [-1.48, 4.59, 21.79], [-0.97, 0.49, 21.52], [-13.06, 4.48, 21.13], [-12.72, 2.05, 20.84], [-3.35, 3.41, 20.7], [-3.2, 1.0, 20.56], [-0.86, 2.49, 19.99], [-11.4, 0.38, 19.68]], "largest_force_eV_per_A": 0.107}, "notes_on_the_results": {"warnings": ["C has few states at its Fermi level, which its faces, strain or doping can therefore move, and it's calculated without spin–orbit coupling."]}, "run_times": ["structure search with the learned potential PET-MAD and D3 (208 atoms): 1,144 s on 16 vCPUs (AMD EPYC).", "r²SCAN+rVV10 relaxation of a slab in our DFT code, 8 runs (72 to 208 atoms): 177 to 3,998 s each on 16 vCPUs (Intel Xeon).", "r²SCAN+rVV10 single point of a slab in our DFT code, 3 runs (208 atoms): 342 to 565 s each on 60 vCPUs (AMD EPYC, Intel Xeon).", "r²SCAN+rVV10 single point of a slab in our DFT code, 4 runs (72 to 136 atoms): 171 to 472 s each on 16 vCPUs (Intel Xeon)."]}